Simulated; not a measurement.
{"formula": "AgVTeO5", "space_group": "P2_1/c", "property": "electric field gradients and quadrupole couplings", "method": {"name": "r²SCAN", "program": "dft", "known_error": "In our tests on 74 crystals, 83 quadrupole couplings of various elements lay typically 10% from the measured ones, and within 25% four times in five, though small ones can be far off."}, "notes": ["The gradients are for atoms at rest. Vzz is the tensor's principal value of largest size. A coupling is the size of eQVzz/h, for the isotope's tabulated quadrupole moment Q (Stone, IAEA, INDC(NDS)-0833, 2021). A site's number counts its element's sites in the structure's order.", "Spin–orbit coupling is left out, which can move the gradients at and beside Te. In our tests it moved some heavy elements' by next to nothing, and Bi's in Bi₂Se₃ by over half.", "The remaining notes are on the crystal's structure and ground state.", "r²SCAN puts Cu's and Ag's filled d levels too high, so such a compound's gap is typically 0.8 to 1.5 eV too narrow, and can close."], "caution": "Some of these results are doubtful; see the notes after them.", "values": {"sites": {"Ag": {"Vzz_1e21_V_per_m2": -3.51, "asymmetry": 0.22}, "V": {"Vzz_1e21_V_per_m2": -2.61, "asymmetry": 0.9, "Vzz_axis": "at 49° to its shortest bond (to O)", "isotope": "51V", "quadrupole_coupling_size_MHz": 3.28, "highest_NQR_line_MHz": 0.642}, "Te": {"Vzz_1e21_V_per_m2": -46.6, "asymmetry": 0.3}, "O1": {"Vzz_1e21_V_per_m2": 10.4, "asymmetry": 0.62, "isotope": "17O", "quadrupole_coupling_size_MHz": 6.41, "highest_NQR_line_MHz": 1.81}, "O2": {"Vzz_1e21_V_per_m2": -2.61, "asymmetry": 0.44, "isotope": "17O", "quadrupole_coupling_size_MHz": 1.61, "highest_NQR_line_MHz": 0.467}, "O3": {"Vzz_1e21_V_per_m2": 9.41, "asymmetry": 0.34, "isotope": "17O", "quadrupole_coupling_size_MHz": 5.82, "highest_NQR_line_MHz": 1.71}, "O4": {"Vzz_1e21_V_per_m2": 6.47, "asymmetry": 0.12, "isotope": "17O", "quadrupole_coupling_size_MHz": 4.0, "highest_NQR_line_MHz": 1.2}, "O5": {"Vzz_1e21_V_per_m2": -4.21, "asymmetry": 0.58, "isotope": "17O", "quadrupole_coupling_size_MHz": 2.6, "highest_NQR_line_MHz": 0.739}}}, "structure": {"cell": {"a": 5.73, "b": 11.64, "c": 6.83, "beta": 102.21}, "sites": [["Ag", "4e", 0.1982, 0.2181, 0.1971], ["V", "4e", 0.3199, 0.6221, 0.5854], ["Te", "4e", 0.2436, 0.5602, 0.101], ["O", "4e", 0.1246, 0.0895, 0.5164], ["O", "4e", 0.1367, 0.7113, 0.6685], ["O", "4e", 0.1601, 0.5503, 0.3593], ["O", "4e", 0.4363, 0.5216, 0.7762], ["O", "4e", 0.4605, 0.1963, 0.9761]], "relaxed_in": "r²SCAN", "starting_structure": "a calculated one from the Materials Project"}, "ground_state": {"method": "r²SCAN", "program": "dft", "energy_above_hull_meV_per_atom": 0, "magnetic_order": "none"}, "notes_on_the_results": {"notes": ["By Löwdin's projections, V's d orbitals hold 3.29 electrons, and dxy + dx²−y² − (dxz + dyz)/2 − dz² is −0.15, with z along the axis of Vzz. These counts move charge from anions to cations, so they compare only between sites with like neighbours, and to about 0.03 electron. A positive imbalance makes Vzz more positive, but uneven p orbitals, which aren't counted, often outweigh it.", "Where the asymmetry is near 1, Vzz's sign and axis say little."]}, "run_times": {"this_property": ["r²SCAN single point with electric field gradients (32 atoms, 108 k-points): 19 s on 16 vCPUs (AMD EPYC).", "r²SCAN single point (32 atoms, 108 k-points): 35 s on 16 vCPUs (AMD EPYC).", "Together these used 14 vCPU-minutes."]}}